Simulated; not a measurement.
{"formula": "CrMn2AsN", "space_group": "I-42m", "property": "Bader charges", "method": {"name": "r²SCAN, with Bader's analysis of the density", "program": "our DFT code", "known_error": "In our tests on over 100 crystals, our DFT code's and VASP's mean charges of an element differed by 0.01 e in the median, and by about 0.3 e at most, in perchlorates, where our DFT code's match a calculation with all the electrons."}, "notes": ["A Bader charge is not an oxidation state: in a salt it's usually smaller, and in an alloy it also counts how the atoms share the space.", "Our own script averages the atoms' charges, and gives any maximum of the density on a bond between two like atoms of a non-metal or metalloid to those atoms.", "Electrons between the atoms, as in an electride, count as an atom's unless the density has a maximum there.", "The remaining notes are on the crystal's structure and ground state.", "A non-collinear magnetic order, of which none was calculated, may be lower.", "r²SCAN can give a metal moments that are too large, or that the real one lacks, and can choose the wrong order.", "r²SCAN's large moments on Mn made several metals' volumes over 5% too large in our tests."], "caution": "The crystal's structure or ground state is in some doubt; see the notes after the results.", "structure": {"cell": {"a": 5.633, "c": 8.401}, "sites": [["Cr", "4c", 0, 0.5, 0], ["Mn", "8i", 0.2029, 0.2029, 0.2376], ["As", "2a", 0, 0, 0], ["As", "2b", 0, 0, 0.5], ["N", "4d", 0, 0.5, 0.25]], "relaxed_in": "r²SCAN", "starting_structure": "a calculated one, made by putting other elements into a structure from the Materials Project or the Crystallography Open Database and relaxing it with the learned potential PET-OMat"}, "values": {"mean_charges_e": {"Cr": 1.04, "Mn": 0.98, "As": -1.27, "N": -1.73}, "mean_basin_volumes_Å3": {"Cr": 11.1, "Mn": 11.0, "As": 22.8, "N": 10.8}}, "ground_state": {"method": "r²SCAN", "program": "our DFT code", "energy_above_hull_meV_per_atom": 105, "magnetic_order": "antiferromagnetic"}, "notes_on_the_results": {"notes": ["The remaining notes are on the crystal's structure and ground state.", "The crystal's relaxation began in space group I4/mcm with 10 atoms in the primitive cell, and didn't keep that symmetry.", "Against the structure on which the magnetic orders were first compared, the lowest one's relaxation strains the crystal by up to 2.7% and shifts atoms by up to 0.15 Å."]}, "run_times": {"this_property": ["Our DFT code, r²SCAN single point with Bader charges (20 atoms, 392 k-points, spin-polarised): 1.7 min on 16 vCPUs (AMD EPYC)."]}}